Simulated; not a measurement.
{"capacitor": "A film of tetragonal (P4mm) PbTiO₃ (001), 17 cation planes thick, ending in PbO, at the polar bulk's lattice, between VN(001) electrodes", "model": "It's a periodic stack at 0 K, which starts as one domain with abrupt, coherent interfaces, though the search may move their outermost anions. One slab of the electrode joins the film's top to the next image's bottom, which shorts the capacitor. The cell's area is 15.0 Å², each plane has 1 of the film's cations, and the electrodes are strained onto it. All but three planes at each face of the film move sideways as one, so in its middle the octahedra can't tilt, nor the film polarise in its plane. Each electrode is centred on the fourfold axis of a simple perovskite's cell, and the stack is held to whatever symmetry it has.", "method": "Plane-wave PAW DFT in VASP 6.6.1 at 520 eV, with 6 irreducible k-points, Gaussian smearing of 0.15 eV and no spin. For each face the learned potential PET-MAD proposed structures, from the registries that keep a simple perovskite's fourfold axis, at one orientation of the electrode. The whole stack's atoms and its third cell vector were then relaxed in r²SCAN+rVV10, with PET-MAD proposing the steps. Every other method is a single point on that structure. A barrier is the distance from the Fermi level to the film's band edge, extrapolated to its outermost cations along the straight line of the electrostatic potential at its middle's atoms, whose slope is the field. In a polar (001) fluorite that line is fitted with a tail from each face, which falls to 31% a plane, so its field is the one that the middle would have without the faces' distortions. r²SCAN+rVV10's edges are those of a crystal that repeats the film's middle, on a Γ-centred mesh and without spin–orbit coupling. Each other method's edges are those, moved by its difference from r²SCAN+rVV10 in the bulk. r²SCAN+rVV10, PBEsol, LDA and RPBE, whose gaps are too small, are each self-consistent in the whole stack. The values with HSE06's edges keep r²SCAN+rVV10's potential and Fermi level in the stack. HSE06's shift of the bulk's edges is calculated with the PAW file Pb_d, and everything else with Pb_d_GW. The polarisation is the Berry phase of the crystal that repeats the middle, and the displacement field adds the electrons' response to the film's field, by PBEsol's optical permittivity. A layer's offset is null where it lacks a fifth or more of the bulk's anions. A contact is a pair within 1.2 times the sum of its covalent radii, and isn't a bond where anions lie between two metals.", "known_errors": "These ideal interfaces miss our marks against measured ones, which are rough, oxidised and full of defects. Our 52 barriers with HSE06's edges are a mean of 0.6 eV (28%) off, counting three that we couldn't calculate as wholly wrong, and their changes between electrodes 0.47 eV (94%), with 71% of signs right. In GaN the Fermi level always came out too near the valence band, by up to 1.2 eV. In our own tests, HSE06 in the whole stack differed from its edges alone by a mean of 0.15 eV, and by up to 0.7 (25%). An electrode twice as thick moved two stacks' barriers by up to 0.07 eV (3%), and Quantum ESPRESSO matched VASP's PBEsol barriers to a mean of 0.01 eV (under 1%). The barriers' changes on switching also miss our mark. Eight are a mean of 0.7 eV (130%) from measured ones, which is worse than guessing no change. SrRuO₃'s screening length on BaTiO₃ is 2.1 and 3.4 times two measured ones. An electrode twice as thick moved two stacks' changes by 0.05 eV (14 and 10%). Faces of nearly the same energy can have very different barriers, and the search can miss a lower one. Between HfO₂, Hf₀.₅Zr₀.₅O₂ and ZrO₂ on one electrode, beyond the usual shift between those films, 30% of the barriers differed by over 0.25 eV (14% of their mean), and the worst by 2.5 eV, which can reverse the change on switching. So such a difference may come from the face that was found, and not from the film or electrode.", "numerical_checks": "The relaxation took 15 DFT points, and left a largest force of 0.023 eV/Å. A single point with spin ended with moments of up to 1.23 µB, on V, and an energy 0.331 eV a cell lower. A finer k-mesh moves PBEsol's barriers by up to 0.058 eV (3.4% of its gap), and the voltage across the film from 0.055 to 0.058 V (by 6%). Spin moves r²SCAN+rVV10's barriers by up to 0.001 eV (0.0% of its gap), and the voltage across the film from 0.060 to 0.059 V (by 1%).", "doubts": ["The electrode is strained by up to 5.3%.", "Some of these results are doubtful; see the notes after them."], "the_film's_bulk": {"lattice": "stress-free", "atoms_in_its_cell": 5, "that_cell's_r²SCAN+rVV10_edges_A": [3.879, 3.879, 4.179], "angles_deg": [90.0, 90.0, 90.0], "gaps_eV": {"r²SCAN+rVV10": 2.04, "PBEsol": 1.7, "LDA": 1.64, "RPBE": 1.78, "TASK": 2.55, "HSE06": 2.94}, "the_polar_phase's_r²SCAN+rVV10_polarisation_across_the_film_uC_per_cm2": 91.8, "its_PBEsol_optical_permittivity": 6.77}, "the_electrodes": {"crystal": "rock-salt VN", "face": "VN(001)", "r²SCAN+rVV10_bulk_a_b_c_A": [4.097, 4.097, 4.097], "principal_strains_to_fit_the_film_percent": [-5.3, -5.3], "atomic_planes": 5, "atoms_in_its_first_plane": {"V": 2, "N": 2}}, "on_switching": {"about": "The downward state is the upward one inverted. Each electrode keeps one registry in both polarities, but its bonding can change. The effective screening length is ε₀ times the barrier's change over the displacement field's, and is negative where that bonding outweighs the imperfect screening.", "either_electrode": {"electron_barrier_with_the_polarisation_pointing_away_less_towards_it_eV": {"the_methods_agree_in_sign": "yes"}}}, "polarised_upwards": {"outcome": "It stays polar, with 101% of the bulk's polarisation across its middle.", "between_the_outermost_cation_planes_A": 33.39, "r²SCAN+rVV10_in_the_middle": {"upward_polarisation_of_its_structure_at_no_field_uC_per_cm2": 93.2, "upward_displacement_field_uC_per_cm2": 93.3, "strain_across_the_film_percent": 0.2}, "r²SCAN+rVV10_cation_planes_from_the_bottom": {"height_A": [0.0, 1.96, 4.23, 6.17, 8.43, 10.36, 12.62, 14.56, 16.81, 18.74, 20.98, 22.92, 25.15, 27.09, 29.31, 31.25, 33.39], "cations'_offset_above_their_layer's_anions_A": [0.65, 0.4, 0.52, 0.37, 0.5, 0.36, 0.49, 0.35, 0.48, 0.35, 0.47, 0.34, 0.46, 0.33, 0.44, 0.33, 0.34], "that_offset_in_the_bulk_A": [0.47, 0.34, 0.47, 0.34, 0.47, 0.34, 0.47, 0.34, 0.47, 0.34, 0.47, 0.34, 0.47, 0.34, 0.47, 0.34, 0.47], "states_at_the_Fermi_level_per_eV_and_cation": [0.082, 0.25, 0.0071, 0.25, 0.0022, 0.18, 0.0016, 0.14, 0.0015, 0.14, 0.0018, 0.16, 0.0026, 0.22, 0.018, 0.48, 0.37], "cations'_mean_Bader_charge_e": [1.3, 2.25, 1.42, 2.27, 1.42, 2.28, 1.42, 2.28, 1.43, 2.28, 1.43, 2.28, 1.43, 2.28, 1.42, 2.27, 1.07]}, "r²SCAN+rVV10_interfaces": {"bottom": {"outermost_cations_to_the_electrode's_first_plane_A": 2.87, "that_plane's_buckling_A": 0.77, "outermost_non-metals'_heights_beyond_those_cations_A": {"O": [0.65]}, "contacts_from_the_film_to_the_electrode": [{"pair": "O–V", "per_nm2": 6.6, "shortest_and_mean_A": [1.73, 1.73]}, {"pair": "Pb–V", "per_nm2": 6.6, "shortest_and_mean_A": [3.16, 3.16]}], "Bader_charge_of_the_electrode's_nearer_half_e_per_nm2": 0.76, "outermost_non-metals'_mean_Bader_charges_e": {"O": -1.13}, "search": "Of 4 structures relaxed on PET-MAD, no other was distinct and low enough to try in DFT."}, "top": {"outermost_cations_to_the_electrode's_first_plane_A": 2.72, "that_plane's_buckling_A": 0.36, "outermost_non-metals'_heights_beyond_those_cations_A": {"O": [-0.34]}, "contacts_from_the_film_to_the_electrode": [{"pair": "Pb–V", "per_nm2": 6.6, "shortest_and_mean_A": [2.89, 2.89]}], "Bader_charge_of_the_electrode's_nearer_half_e_per_nm2": 1.23, "outermost_non-metals'_mean_Bader_charges_e": {"O": -1.18}, "search": "Of 4 structures relaxed on PET-MAD, no other was distinct and low enough to try in DFT."}}, "r²SCAN+rVV10_structure": {"formula": "Pb9O25Ti8V10N10", "cell_A": [[3.879, 0.0, 0.0], [0.0, 3.879, 0.0], [0.0, 0.0, 48.1]], "atoms_x_y_z_A": "N 1.94 1.94 -5.60; N 0.00 0.00 -5.26; V 1.94 0.00 -4.97; V 0.00 1.94 -4.97; V 0.00 0.00 -3.16; N 1.94 0.00 -2.98; N 0.00 1.94 -2.98; V 1.94 1.94 -2.38; O 1.94 1.94 -0.65; Pb 0.00 0.00 0.00; O 1.94 0.00 1.55; O 0.00 1.94 1.55; Ti 1.94 1.94 1.96; O 1.94 1.94 3.71; Pb 0.00 0.00 4.23; O 1.94 0.00 5.80; O 0.00 1.94 5.80; Ti 1.94 1.94 6.17; O 1.94 1.94 7.93; Pb 0.00 0.00 8.43; O 1.94 0.00 10.01; O 0.00 1.94 10.01; Ti 1.94 1.94 10.36; O 1.94 1.94 12.13; Pb 0.00 0.00 12.62; O 1.94 0.00 14.21; O 0.00 1.94 14.21; Ti 1.94 1.94 14.56; O 1.94 1.94 16.32; Pb 0.00 0.00 16.81; O 1.94 0.00 18.40; O 0.00 1.94 18.40; Ti 1.94 1.94 18.74; O 1.94 1.94 20.51; Pb 0.00 0.00 20.98; O 1.94 0.00 22.58; O 0.00 1.94 22.58; Ti 1.94 1.94 22.92; O 1.94 1.94 24.69; Pb 0.00 0.00 25.15; O 1.94 0.00 26.75; O 0.00 1.94 26.75; Ti 1.94 1.94 27.09; O 1.94 1.94 28.86; Pb 0.00 0.00 29.31; O 1.94 0.00 30.92; O 0.00 1.94 30.92; Ti 1.94 1.94 31.25; O 1.94 1.94 33.05; Pb 0.00 0.00 33.39; N 1.94 0.00 35.94; N 0.00 1.94 35.94; V 0.00 0.00 36.28; V 1.94 1.94 36.29; V 1.94 0.00 38.16; V 0.00 1.94 38.16; N 1.94 1.94 38.27; N 0.00 0.00 38.30; N 1.94 0.00 40.33; N 0.00 1.94 40.33; V 1.94 1.94 40.53; V 0.00 0.00 40.88"}}, "notes_on_the_results": {"doubts": ["In this stack, in r²SCAN+rVV10 a band edge at a face is past the Fermi level, so carriers have spilled into the film and fill its middle. "]}, "run_times": ["r²SCAN+rVV10 relaxation of the film's bulk crystal in VASP (5 atoms): 538 s on 32 vCPUs (AMD EPYC).", "r²SCAN+rVV10, PBEsol, LDA, RPBE, TASK band edges of the film's bulk crystal in VASP (5 atoms): 48 s on 32 vCPUs (AMD EPYC).", "r²SCAN+rVV10, HSE06 band edges of the film's bulk crystal in VASP (5 atoms): 689 s on 32 vCPUs (AMD EPYC).", "r²SCAN+rVV10 Berry phases and PBEsol optical permittivity of the film's bulk crystal in VASP (5 atoms): 880 s on 32 vCPUs (AMD EPYC).", "r²SCAN+rVV10 relaxation of an electrode's bulk crystal in VASP (8 atoms): 736 s on 16 vCPUs (AMD EPYC).", "search for an interface's structure with the learned potential PET-MAD, 2 runs (37 atoms): 32 to 41 s each on 8 vCPUs (AMD EPYC, Intel Xeon).", "first relaxation of a capacitor with the learned potential PET-MAD (62 atoms): 15 s on 8 vCPUs (Intel Xeon).", "r²SCAN+rVV10 relaxation of a capacitor in VASP, with steps from PET-MAD, 2 runs (62 atoms): 1,869 to 2,640 s each on 32 vCPUs (AMD EPYC, Intel Xeon).", "r²SCAN+rVV10 single point of a capacitor in VASP, with Bader charges by critic2, 2 runs (62 atoms): 583 to 789 s each on 32 vCPUs (AMD EPYC, Intel Xeon).", "PBEsol, LDA, RPBE single points of a capacitor in VASP (62 atoms): 470 s on 32 vCPUs (AMD EPYC).", "PBEsol single point of a capacitor in VASP (62 atoms): 725 s on 32 vCPUs (AMD EPYC).", "r²SCAN+rVV10 single point of a capacitor with spin in VASP (62 atoms): 1,536 s on 32 vCPUs (AMD EPYC).", "single points of a capacitor in VASP, with no result: 671 s on 32 vCPUs (Intel Xeon).", "r²SCAN+rVV10 band edges and Berry phase of a crystal that repeats the film's middle in VASP (5 atoms): 96 s on 32 vCPUs (Intel Xeon)."]}